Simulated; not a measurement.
{"formula": "BaNiIrGa", "space_group": "R3m", "property": "electric field gradients and quadrupole couplings", "method": {"name": "r²SCAN", "program": "our DFT code", "known_error": "These runs use's own PAW data, which differ from the ground state's."}, "notes": ["The gradients are for atoms at rest. Vzz is the tensor's principal value of largest size. A coupling is the size of eQVzz/h, for the isotope's tabulated quadrupole moment Q (Stone, IAEA, INDC(NDS)-0833, 2021).", "Spin–orbit coupling is left out, which can move the gradients at and beside Ir. In our tests it moved some heavy elements' by next to nothing, and Bi's in Bi₂Se₃ by over half."], "caution": "Some of these results are doubtful; see the notes after them.", "structure": {"cell": {"a": 4.267, "c": 16.942}, "sites": [["Ba", "3a", 0, 0, 0], ["Ni", "3a", 0, 0, 0.1873], ["Ir", "3a", 0, 0, 0.499], ["Ga", "3a", 0, 0, 0.8106]], "relaxed_in": "r²SCAN", "starting_structure": "a calculated one from the Alexandria database"}, "values": {"sites": {"Ba": {"Vzz_1e21_V_per_m2": -19.1, "asymmetry": 0.0, "isotope": "137Ba", "quadrupole_coupling_size_MHz": 109, "highest_NQR_line_MHz": 54.6}, "Ni": {"Vzz_1e21_V_per_m2": -2.89, "asymmetry": 0.0, "isotope": "61Ni", "quadrupole_coupling_size_MHz": 11.3, "highest_NQR_line_MHz": 5.67}, "Ir": {"Vzz_1e21_V_per_m2": 10.6, "asymmetry": 0.0, "Vzz_axis": "along c", "isotope": "191Ir", "quadrupole_coupling_size_MHz": 210, "highest_NQR_line_MHz": 105}, "Ga": {"Vzz_1e21_V_per_m2": 12.8, "asymmetry": 0.0, "isotope": "69Ga", "quadrupole_coupling_size_MHz": 52.8, "highest_NQR_line_MHz": 26.4}}}, "ground_state": {"method": "r²SCAN", "program": "our DFT code", "energy_above_hull_meV_per_atom": 66, "magnetic_order": "none"}, "notes_on_the_results": {"notes": ["By Löwdin's projections in our DFT code, Ir's d orbitals hold 8.14 electrons, and dxy + dx²−y² − (dxz + dyz)/2 − dz² is −0.36, with z along the axis of Vzz. These counts move charge from anions to cations, so they compare only between sites with like neighbours, and to about 0.03 electron. A positive imbalance makes Vzz more positive, but uneven p orbitals, which aren't counted, often outweigh it.", "The gradient at Ir is less sure than the known error says.", "The gradient at Ni is less sure than the known error says. In our repeats of gradients over 0.3 × 10²¹ V/m² that passed our other checks, our DFT code's and VASP's sizes differed by over a quarter at 17 of 48 sites of Ni, against 4% of the sites of most other elements.", "At Ba, Ni and Ga, a coarser mesh of k-points may change the gradient by up to a quarter, or by 0.04 × 10²¹ V/m² where it is small.", "The remaining notes are on the crystal's structure and ground state.", "Spin–orbit coupling takes the ground state's density of states at the Fermi level from 0.67 to 0.90 per eV per atom. So large a change may come from a sharp peak, and is then unreliable."]}, "run_times": {"this_property": ["Our DFT code, r²SCAN single point with electric field gradients (4 atoms, 12,544 k-points): 3.7 min on 4 vCPUs (Intel Xeon).", "Our DFT code, r²SCAN single point with electric field gradients on a coarser k-mesh as a check (4 atoms, 5,324 k-points): 98 s on 4 vCPUs (Intel Xeon).", "Our DFT code, r²SCAN single point (4 atoms, 2,704 k-points): 38 s on 4 vCPUs (AMD EPYC).", "Together these used 24 vCPU-minutes."]}}